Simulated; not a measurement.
{"material": "amorphous SiO₂/largely crystalline HfO₂ with an oxide layer of 75% Ca and 25% Sn", "family": "dipole layers between amorphous silica and largely crystalline hafnia", "design": {"dopant": "Sn", "codopant": "Ca", "share": 75}, "added_cations_1e14_per_cm2": {"Ca": 5.44, "Sn": 1.81}, "method": "Learned potentials made this structure. NEP89 quenched the two films, and PET-MAD relaxed them, and then, with every mass set to 25 u, melted the middle of the stack at 5000 K, held it at 3200 K for 4.5 ps, cooled it to 1400 K in 9 ps and then to 100 K, and relaxed it. r²SCAN at 500 eV (PAW, Γ point, dipole correction) then relaxed it for up to 12 steps, towards 0.12 eV/Å. Atoms tagged 0 stayed where the potentials put them, and those tagged 2 moved as one body. The undoped stacks' and crystalline oxides' values were calculated beforehand in the DFT code, with the same PAW files. A threshold shift is the vacuum step of a blank, which is the same stack with a layer of HfO₂, less this stack's.", "check_against_measurements": "This method missed its check: for six elements, differences between mean shifts were 0.32 V off, where 0.25 was allowed and predicting no change gives 0.44. That supports a large change's direction, and not its size. The other quantities are unchecked. No measured shift was compared for Ca. No measured shift was compared for Sn.", "limits": "There is no silicon channel, gate metal or fixed charge, and the layer was put at the interface by hand. The potentials have no explicit long-range electrostatics. PET-MAD's energies favour large dipoles more than r²SCAN's do, so it probably exaggerates differences between layers. The slab's free faces can set its gap. The melt's height is fixed by an assumed volume for each oxide, which the added thickness mostly repeats.", "note": "This is one small glass. Its step scatters from glass to glass by 0.6 to 1.2 V, depending on the layer, so only the mean of many is a prediction. A state's shares are as the DFT code divides it among the atoms, and another division would give other shares.", "zero_of_the_shifts": "The blank only adds HfO₂ to HfO₂, which should shift nothing, yet its vacuum step lies 0.26 ± 0.05 V from that of the stack with no layer, for an unknown cause. So the zero of these shifts is unsure by about that much, and those from the blank were mostly more negative than the measured ones.", "threshold_shift_of_all_cells_V": {"mean": -0.666, "standard_error": 0.08, "cells": 123, "mean_from_the_stack_with_no_layer": -0.394}, "r2SCAN": {"vacuum_step_hafnia_less_silica_eV": -0.338, "slab_gap_eV": 3.055, "highest_filled_state_shares": {"Si": 0.0, "O": 0.94, "Hf": 0.05, "Ca": 0.0, "Sn": 0.0}, "lowest_empty_state_shares": {"Si": 0.04, "O": 0.56, "Hf": 0.08, "Ca": 0.03, "Sn": 0.29}, "threshold_shift_V": -1.203, "largest_force_left_eV_per_angstrom": 0.328, "dopants": {"Ca": {"effective_coordination_number": 4.18, "oxygen_bond_angstrom": 2.316, "share_of_its_oxygens_on_Si": 0.5, "share_of_its_oxygens_on_Hf": 0.65}, "Sn": {"effective_coordination_number": 4.01, "oxygen_bond_angstrom": 1.989, "share_of_its_oxygens_on_Si": 0.5, "share_of_its_oxygens_on_Hf": 0.5}}, "Si_O_Si_bridges": 42, "oxygens_on_one_Si": 13, "O_O_bonds": 0}, "structure_from_the_learned_potentials": {"cell_angstrom": [10.5, 10.5, 29.0], "elements": "Si O Si O O O O Si Si Si O Si Si O O O O O Si O O O Si Si O O Si O O Si Si O Si O O O O O Si O O Si O O O O O Si Si O O O O Si Si O O O O O O Si Si O O O O Si O Si O O O Hf Hf O Hf Hf O Hf Hf O O O O O O O O O Hf Hf Hf O O O O O O O Hf Hf Hf Hf O O O O Hf O O O Hf O O Hf O O O O O Hf O O O O O Hf O O O O Hf O Hf Hf Hf Hf O O O O O Hf O O O Ca Ca O O Sn O O Ca O O O Ca Ca Sn Ca", "tags": "111110010000110110011101010101100001001110000101001011000001110010111011222111211211211111222111121211121212111112122212112122121112111112111221111111111111111111", "positions_angstrom": [[6.28, 7.014, 9.523], [1.277, 10.271, 14.877], [3.161, 3.245, 10.213], [0.582, 1.689, 12.476], [8.628, 9.579, 12.222], [4.228, 0.771, 5.991], [3.615, 0.023, 8.345], [0.35, 6.77, 10.081], [8.544, 1.323, 6.106], [1.654, 8.799, 6.611], [7.317, 7.693, 6.088], [6.32, 3.353, 6.143], [9.869, 2.317, 13.339], [6.882, 3.423, 10.159], [10.498, 6.438, 8.532], [7.757, 4.551, 12.474], [10.368, 5.664, 11.155], [3.289, 8.769, 6.442], [4.272, 9.977, 6.96], [6.642, 8.485, 9.925], [0.831, 9.825, 11.892], [2.527, 4.721, 13.873], [1.027, 1.058, 5.822], [6.154, 2.328, 9.205], [3.034, 5.487, 8.008], [4.558, 2.425, 9.706], [7.544, 6.204, 6.73], [10.04, 8.106, 10.471], [8.376, 9.32, 7.971], [1.798, 0.868, 11.711], [6.626, 4.506, 11.338], [3.107, 3.1, 7.117], [0.102, 6.146, 6.952], [7.594, 2.522, 5.558], [7.888, 10.376, 5.691], [5.267, 4.197, 12.252], [9.104, 5.886, 6.423], [1.35, 9.315, 8.152], [1.001, 1.234, 15.438], [9.585, 0.124, 10.048], [1.989, 6.941, 10.025], [2.081, 4.222, 7.652], [1.308, 1.248, 7.428], [0.946, 4.78, 6.645], [2.177, 1.953, 5.044], [2.306, 1.773, 19.204], [8.712, 1.345, 7.751], [7.692, 0.098, 13.165], [7.343, 9.203, 6.691], [6.665, 4.953, 6.15], [6.93, 0.852, 9.429], [1.139, 9.95, 5.564], [6.215, 0.332, 12.501], [3.282, 6.135, 9.476], [8.544, 0.18, 8.875], [5.803, 9.532, 7.083], [6.145, 2.661, 7.621], [0.892, 7.412, 6.302], [7.179, 6.339, 8.309], [6.464, 5.987, 10.764], [1.901, 3.508, 9.163], [9.88, 9.508, 11.234], [2.012, 0.276, 8.539], [4.918, 3.121, 5.306], [10.032, 3.902, 13.435], [10.025, 1.533, 5.462], [1.807, 0.732, 10.041], [2.15, 4.007, 15.296], [3.522, 4.865, 10.548], [3.613, 2.255, 5.817], [4.619, 7.013, 9.304], [3.027, 0.063, 12.496], [2.196, 9.645, 22.107], [9.202, 7.973, 23.238], [0.463, 5.537, 21.629], [0.369, 6.32, 19.72], [9.191, 2.646, 21.017], [9.287, 2.6, 17.072], [9.212, 4.547, 22.135], [3.526, 3.409, 18.224], [5.757, 7.794, 19.387], [7.453, 6.728, 23.365], [7.63, 4.031, 16.179], [7.566, 1.039, 20.801], [5.701, 1.581, 22.812], [1.817, 4.289, 18.572], [7.49, 8.814, 19.783], [3.364, 4.329, 16.34], [0.551, 1.32, 17.026], [5.502, 4.125, 18.037], [3.944, 0.246, 22.644], [7.445, 0.245, 22.656], [5.7, 7.982, 23.231], [5.778, 9.74, 18.174], [3.955, 3.578, 20.423], [0.758, 4.521, 15.986], [0.589, 8.922, 19.882], [3.955, 9.168, 23.948], [9.44, 1.912, 19.01], [9.203, 1.577, 22.828], [0.582, 0.368, 18.945], [6.86, 4.565, 14.336], [4.034, 0.317, 18.827], [3.963, 5.54, 21.628], [4.002, 6.342, 19.662], [2.202, 1.581, 22.81], [7.402, 6.197, 19.662], [2.192, 7.074, 21.431], [7.157, 5.132, 17.945], [4.027, 1.006, 20.822], [4.037, 8.882, 19.752], [0.51, 7.398, 13.508], [2.145, 2.647, 21.067], [5.713, 4.554, 22.125], [9.202, 4.397, 18.079], [0.442, 0.243, 22.655], [5.694, 7.073, 21.425], [3.953, 6.726, 23.368], [7.814, 1.334, 17.119], [0.448, 9.163, 23.956], [3.906, 1.653, 17.275], [7.45, 0.259, 18.861], [7.442, 9.166, 23.956], [2.009, 6.971, 17.665], [2.212, 4.551, 22.126], [0.453, 6.722, 23.374], [7.447, 3.612, 20.514], [7.468, 5.538, 21.627], [0.428, 3.605, 20.722], [6.214, 6.893, 17.44], [2.778, 2.425, 11.549], [5.702, 9.646, 22.096], [2.105, 8.641, 13.391], [9.329, 9.846, 18.383], [0.47, 5.494, 17.821], [9.356, 7.959, 19.44], [5.727, 2.572, 20.972], [2.199, 7.977, 23.236], [5.778, 1.63, 19.13], [2.114, 2.367, 15.031], [0.458, 1.081, 20.851], [9.206, 7.07, 21.43], [9.196, 9.641, 22.11], [2.338, 7.817, 19.486], [10.048, 1.894, 14.959], [5.334, 5.898, 14.455], [2.846, 8.047, 15.089], [4.027, 6.573, 16.348], [7.892, 8.037, 15.717], [8.461, 1.592, 13.005], [3.43, 7.424, 12.393], [9.794, 5.834, 13.068], [9.561, 7.205, 17.531], [8.378, 6.228, 14.406], [1.127, 8.614, 16.431], [2.225, 9.778, 18.182], [7.669, 9.908, 14.61], [5.85, 2.905, 14.483], [5.917, 2.235, 16.531], [5.308, 9.932, 10.695], [4.001, 5.647, 12.945], [4.555, 1.828, 13.09]]}, "structure_after_r2SCAN": {"cell_angstrom": [10.5, 10.5, 29.0], "elements": "Si O Si O O O O Si Si Si O Si Si O O O O O Si O O O Si Si O O Si O O Si Si O Si O O O O O Si O O Si O O O O O Si Si O O O O Si Si O O O O O O Si Si O O O O Si O Si O O O Hf Hf O Hf Hf O Hf Hf O O O O O O O O O Hf Hf Hf O O O O O O O Hf Hf Hf Hf O O O O Hf O O O Hf O O Hf O O O O O Hf O O O O O Hf O O O O Hf O Hf Hf Hf Hf O O O O O Hf O O O Ca Ca O O Sn O O Ca O O O Ca Ca Sn Ca", "tags": "111110010000110110011101010101100001001110000101001011000001110010111011222111211211211111222111121211121212111112122212112122121112111112111221111111111111111111", "positions_angstrom": [[6.336, 7.004, 9.553], [1.988, 10.165, 14.671], [3.274, 3.273, 10.19], [0.844, 1.668, 12.377], [8.957, 9.644, 12.392], [4.228, 0.771, 5.991], [3.615, 0.023, 8.345], [0.472, 6.786, 10.046], [8.544, 1.323, 6.106], [1.654, 8.799, 6.611], [7.317, 7.693, 6.088], [6.32, 3.353, 6.143], [10.285, 2.311, 13.372], [7.081, 3.407, 10.012], [10.498, 6.438, 8.532], [8.043, 4.471, 12.286], [10.625, 5.597, 11.088], [3.289, 8.769, 6.442], [4.272, 9.977, 6.96], [6.727, 8.449, 10.008], [1.101, 9.808, 11.8], [3.105, 4.734, 13.757], [1.027, 1.058, 5.822], [6.226, 2.312, 9.182], [3.034, 5.487, 8.008], [4.658, 2.456, 9.674], [7.544, 6.204, 6.73], [10.142, 8.071, 10.562], [8.376, 9.32, 7.971], [2.056, 0.846, 11.624], [6.834, 4.427, 11.243], [3.107, 3.1, 7.117], [0.102, 6.146, 6.952], [7.594, 2.522, 5.558], [7.888, 10.376, 5.691], [5.471, 4.022, 12.078], [9.104, 5.886, 6.423], [1.35, 9.315, 8.152], [1.804, 1.148, 15.22], [9.603, 0.069, 10.046], [2.097, 7.015, 9.971], [2.081, 4.222, 7.652], [1.308, 1.248, 7.428], [0.946, 4.78, 6.645], [2.177, 1.953, 5.044], [3.448, 1.709, 18.979], [8.712, 1.345, 7.751], [7.951, 0.23, 13.155], [7.343, 9.203, 6.691], [6.665, 4.953, 6.15], [6.96, 0.821, 9.417], [1.139, 9.95, 5.564], [6.545, 0.483, 12.383], [3.368, 6.147, 9.452], [8.544, 0.18, 8.875], [5.803, 9.532, 7.083], [6.145, 2.661, 7.621], [0.892, 7.412, 6.302], [7.179, 6.339, 8.309], [6.499, 5.94, 10.78], [1.965, 3.52, 9.18], [10.09, 9.529, 11.245], [2.012, 0.276, 8.539], [4.918, 3.121, 5.306], [10.287, 3.909, 13.505], [10.025, 1.533, 5.462], [1.829, 0.821, 9.99], [2.927, 3.881, 15.134], [3.633, 4.886, 10.508], [3.613, 2.255, 5.817], [4.707, 7.003, 9.231], [3.386, 0.006, 12.224], [3.334, 9.553, 21.922], [10.34, 7.882, 23.052], [1.601, 5.445, 21.444], [1.486, 6.25, 19.571], [10.335, 2.566, 20.848], [10.34, 2.621, 16.941], [10.35, 4.456, 21.949], [4.605, 3.292, 17.957], [6.861, 7.674, 19.198], [8.591, 6.637, 23.18], [8.574, 3.91, 15.974], [8.719, 0.947, 20.613], [6.839, 1.489, 22.626], [2.949, 4.257, 18.42], [8.587, 8.722, 19.57], [4.198, 4.189, 16.086], [1.591, 1.263, 16.825], [6.469, 4.112, 17.836], [5.082, 0.154, 22.459], [8.583, 0.153, 22.47], [6.838, 7.89, 23.045], [6.924, 9.666, 17.853], [5.096, 3.499, 20.239], [1.546, 4.186, 15.951], [1.729, 8.866, 19.723], [5.093, 9.076, 23.762], [10.622, 1.902, 18.841], [10.341, 1.486, 22.642], [1.704, 0.334, 18.769], [7.55, 4.462, 14.252], [5.148, 0.242, 18.629], [5.101, 5.448, 21.442], [5.123, 6.299, 19.474], [3.34, 1.49, 22.624], [8.428, 6.082, 19.449], [3.33, 6.983, 21.245], [8.15, 5.045, 17.715], [5.108, 0.923, 20.64], [5.186, 8.828, 19.534], [1.134, 7.297, 13.368], [3.301, 2.564, 20.889], [6.851, 4.462, 21.939], [10.19, 4.401, 17.934], [1.58, 0.152, 22.469], [6.831, 6.982, 21.24], [5.091, 6.635, 23.183], [8.929, 1.273, 17.002], [1.586, 9.072, 23.77], [5.025, 1.52, 17.023], [8.551, 0.176, 18.684], [8.58, 9.074, 23.771], [3.057, 6.909, 17.501], [3.35, 4.46, 21.941], [1.591, 6.631, 23.189], [8.576, 3.515, 20.354], [8.606, 5.446, 21.442], [1.575, 3.524, 20.55], [7.209, 6.81, 17.191], [2.973, 2.404, 11.513], [6.84, 9.554, 21.91], [2.661, 8.574, 13.236], [10.463, 9.8, 18.234], [1.527, 5.415, 17.732], [10.488, 7.918, 19.293], [6.853, 2.489, 20.797], [3.337, 7.885, 23.051], [6.875, 1.512, 18.97], [2.922, 2.25, 14.694], [1.614, 1.006, 20.67], [10.344, 6.978, 21.244], [10.334, 9.549, 21.925], [3.472, 7.758, 19.317], [10.81, 1.808, 14.873], [6.008, 5.846, 14.243], [3.536, 7.912, 14.83], [4.874, 6.453, 16.177], [8.27, 8.161, 15.529], [8.811, 1.667, 13.199], [4.007, 7.435, 12.151], [10.314, 5.844, 13.014], [10.756, 7.162, 17.424], [8.877, 6.332, 14.247], [2.006, 8.556, 16.394], [3.33, 9.705, 18.002], [7.704, 10.156, 14.648], [6.421, 2.915, 14.387], [7.011, 1.622, 16.04], [5.377, 9.88, 10.818], [4.58, 5.693, 12.825], [4.874, 1.984, 13.057]]}, "run_times": ["melt and quench of 2 cells with the learned potential PET-MAD, 64 runs (162 atoms): 1,901 to 6,134 s each on 4 vCPUs (AMD EPYC, Intel Xeon).", "r²SCAN relaxation, 128 runs (162 atoms): 123 to 1,045 s each on 16 vCPUs (AMD EPYC, Intel Xeon).", "HSE06 single point, 4 runs (162 atoms): 644 to 1,051 s each on 16 vCPUs (Intel Xeon)."]}